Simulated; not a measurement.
{"formula": "ZrH2I6", "space_group": "C2/c", "property": "Bader charges", "method": {"name": "r²SCAN+rVV10, with Bader's analysis of the density", "program": "our DFT code", "known_error": "In our tests on over 100 crystals, our DFT code's and VASP's mean charges of an element differed by 0.01 e in the median, and by about 0.3 e at most, in perchlorates, where our DFT code's match a calculation with all the electrons."}, "notes": ["Sites are numbered by element in the order of the structure's list, and are given only where an element's atoms differ by 0.05 e or more.", "A Bader charge is not an oxidation state: in a salt it's usually smaller, and in an alloy it also counts how the atoms share the space.", "Our own script averages the atoms' charges, and gives any maximum of the density on a bond between two like atoms of a non-metal or metalloid to those atoms.", "The values leave out spin–orbit coupling.", "The remaining notes are on the crystal's structure and ground state.", "The gap of a halide in r²SCAN+rVV10 is typically 25 to 35% too narrow, by our tests.", "With spin–orbit coupling a gap in r²SCAN+rVV10 is usually too narrow, so it needn't be nearer the real one than the gap without."], "values": {"mean_charges_e": {"Zr": 2.0, "H": -0.02, "I": -0.33}, "charges_of_unlike_sites_e": {"I1": -0.53, "I2": -0.47, "I3": 0.02}, "mean_basin_volumes_Å3": {"Zr": 14.5, "H": 7.4, "I": 47.7}}, "structure": {"cell": {"a": 14.295, "b": 12.658, "c": 7.053, "beta": 96.72}, "sites": [["Zr", "4e", 0, 0.1054, 0.25], ["H", "8f", 0.127, 0.4783, 0.4465], ["I", "8f", 0.1151, 0.0739, 0.6085], ["I", "8f", 0.1222, 0.2465, 0.1223], ["I", "8f", 0.1309, 0.4058, 0.6404]], "relaxed_in": "r²SCAN+rVV10", "starting_structure": "a calculated one from the Alexandria database"}, "ground_state": {"method": "r²SCAN+rVV10", "program": "our DFT code", "energy_above_hull_meV_per_atom": 19, "magnetic_order": "none"}, "run_times": {"this_property": ["Our DFT code, r²SCAN+rVV10 single point with Bader charges (18 atoms, 64 k-points): 33 s on 16 vCPUs (Intel Xeon)."]}}